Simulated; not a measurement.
{"title": "an adsorbed NiF taking F from the terrace, and leaving as NiF₂, on NiAl(110) with 9 F on the cell's terrace", "sort": "a metal adatom's uptake of a ligand, and its desorption", "process": "chemical etching, by neutral molecules or atoms in a vacuum, with no ions, light or solvent", "equation": "*NiF + *F → NiF₂(g)", "notation": "A star marks an atom or group that is bound to the metal, and (g) one molecule in the gas. The adatom is written with every ligand that touches it, whether or not that also touches the terrace.", "surface": "NiAl(110), with one Ni adatom as *NiF, and 9 further F on the terrace in each cell (9.7 per nm²). A learned potential relaxed 240 arrangements, and DFT 3 of the lowest that have just those ligands on the adatom, a further F near it and a whole terrace. The lowest that kept those ligands and the terrace in DFT is used, and another form may be lower.", "series": [{"series": "A metal's adatom takes a ligand from the terrace and desorbs (the element that it takes: F; the atoms of that element that it already has: 1; its other ligands, which are O atoms: 0; the atoms of that element on the cell's terrace: 9)", "what_changes": "the metal and its face", "here": "Ni on NiAl(110)"}, {"series": "A metal's adatom takes a ligand from the terrace and desorbs (the metal and its face: Ni on NiAl(110); the element that it takes: F; the atoms of that element that it already has: 1; its other ligands, which are O atoms: 0)", "what_changes": "the atoms of that element on the cell's terrace", "here": 9}], "method": {"slab": "The slab was cut from the bulk crystal, with 4 atomic layers. The lowest 2 are held at the bulk's places. For this record DFT relaxed all but the 32 held atoms of the slab's 75 (Al₃₂Ni₃₃F₁₀), in a periodic cell of 11.43 by 9.90 Å at 125° (0.92 nm²) that is 22.5 Å high.", "dft": "Plane-wave PAW DFT, with a cutoff of 570 eV (around which the plane waves fade out), a 3×3 mesh of k-points centred on Γ, Gaussian smearing of 0.2 eV and a dipole correction. Each gas is one molecule in a box, at the same cutoff. Structures were converged on r²SCAN+rVV10's own forces, to 0.03 eV/Å unless a doubt says otherwise, by our optimiser, in which a learned potential only chooses the next point. Each energy is then a single point with a search for lower electronic states, magnetic ones included. The values in rev-vdW-DF2 and RPBE are such single points on r²SCAN+rVV10's structures, and not those methods' own minima or saddles. RPBE has no dispersion term, so can put a state that dispersion binds, as it does a large adsorbed molecule, far too high.", "search": "Paths were searched with the potential PET-MAD (PET-MAD-S 1.6, learned from r²SCAN without spin), with D3(BJ) added. From 8 choices of reacting atoms it relaxed 381 poses with the bonds half made, tried to climb from 57 of them to saddles, and drove the bonds from 40 other starts, and found 50 paths, repeats included. The choices were of these sorts: with F pulled along the terrace; with F pulled off the terrace. 5 of the lowest paths were then tried in DFT. The record gives the lowest, preferring those without side reactions. A lower path, or another reaction altogether, may exist. Beside those counts, a second search from 77 new starts, with another learned potential, offered DFT two further paths. The path that is given came from it.", "zero_point_terms": "They are harmonic, from the vibrations of 8 atoms at and around the reacting bonds, with all the others held.", "warnings": "The optimiser's points go through the program's interface for dynamics, which can warn of a trajectory's energy whenever the search jumps to an unrelated structure. A real change of electronic state at a given structure shows against its single point, and is then listed as a doubt."}, "known_errors": ["This sort of step hasn't been checked against measurements. In a related check of 14 measured bonds of H, O, Cl and I atoms to metals, r²SCAN+rVV10 overbound by a mean 12% (28% in the four with a halogen), where RPBE erred by 5%.", "In 25 such steps whose site and path were searched again, from other seeds and harder, the barrier moved by a mean 0.09 eV (16%). It fell by 0.1 to 0.2 eV in four, and rose by 0.1 to 0.5 eV in six. ", "Energies are electronic ones, extrapolated to no smearing, with no zero-point, thermal or entropy terms and no spin–orbit coupling. They hold for this slab and coverage, and the slab's size wasn't varied for this case.", "The adatom stands for one that a step edge, an ion or earlier etching has supplied, and the cost of making it isn't included. Real metals often etch through a thicker reacted layer, or as dimers and trimers, which weren't calculated."], "doubts": ["The leaving molecule has an open shell, for which semilocal DFT without spin–orbit coupling is less sure. That bears only on the energies to the gas.", "Some of these results are doubtful; see the notes after them."], "reacting_bonds": {"mechanism_searched": "The adatom binds one more F, which may also stay bound to the terrace. The path ends at the adsorbed NiF₂, if that has a minimum, and the desorption is then given only as an energy.", "bonds_to_form": ["Ni65–F69"], "bonds_free_to_break_or_stay": ["Al59–F69"]}, "outcome": "No saddle was found, and the barrier is unknown. It's probably small, as the path reached the product from a minimum with no clear hump. The terrace also rebuilds, with Al58 moving by over 1.1 Å, and the path's values include that. At the path's end the new ligand is on 1 terrace atom.", "values": [{"quantity": "barrier", "definition": "No saddle was found, in r²SCAN+rVV10. The other methods didn't test that.", "eV": null}, {"quantity": "reaction energy", "definition": "The energy of the products apart less that of the surface before the step. It's negative where the step releases energy. The surface after is the lowest of 6 relaxed forms.", "eV": {"r²SCAN+rVV10": 3.27, "rev-vdW-DF2": 3.16, "RPBE": 1.98}, "agreement": "The slab's 2 methods with dispersion agree on the sign, and span 0.11 eV, or 3% of r²SCAN+rVV10's value. RPBE, without dispersion, has the same sign as r²SCAN+rVV10.", "zero_point_term_to_add_eV": {"r²SCAN+rVV10": -0.02}}, {"quantity": "reaction energy before anything leaves, with further reactions", "definition": "The energy of the path's end less that of the surface before the step. The path's end may not be the adsorbed product's lowest form. It isn't that of the equation as written, since other bonds have changed too (in the path's end, Ni65–F67 formed).", "eV": {"r²SCAN+rVV10": -0.22, "rev-vdW-DF2": -0.57, "RPBE": -0.78}, "agreement": "The slab's 2 methods with dispersion agree on the sign, and span 0.35 eV, or 159% of r²SCAN+rVV10's value. RPBE, without dispersion, has the same sign as r²SCAN+rVV10.", "zero_point_term_to_add_eV": {"r²SCAN+rVV10": -0.01}}, {"quantity": "desorption energy of what leaves, with further reactions", "definition": "The energy of the products apart less that of the path's end. It includes the surface's relaxation afterwards, and no barrier to it was searched for. The path's end may not be the adsorbed product's lowest form. It isn't that of the equation as written, since other bonds have changed too (in the path's end, Ni65–F67 formed).", "eV": {"r²SCAN+rVV10": 3.49, "rev-vdW-DF2": 3.73, "RPBE": 2.76}, "agreement": "The slab's 2 methods with dispersion agree on the sign, and span 0.24 eV, or 7% of r²SCAN+rVV10's value. RPBE, without dispersion, has the same sign as r²SCAN+rVV10.", "zero_point_term_to_add_eV": {"r²SCAN+rVV10": -0.01}}, {"quantity": "reaction energy to the lowest adsorbed product found", "definition": "The energy of the lowest adsorbed product of a separate search, to which no path was calculated, less that of the surface before the step. In it the adatom is on 4 terrace atoms, and has F at 1.92 Å (on 1 terrace atom) and F at 1.93 Å (on 1 terrace atom).", "eV": {"r²SCAN+rVV10": -0.25, "rev-vdW-DF2": 0.02, "RPBE": -0.09}, "agreement": "The slab's 2 methods with dispersion lie on both sides of zero, and span 0.27 eV, or 108% of r²SCAN+rVV10's value. RPBE, without dispersion, has the same sign as r²SCAN+rVV10."}, {"quantity": "desorption energy from the lowest adsorbed product found", "definition": "The energy of the products apart less that of this adsorbed product. No barrier to it was searched for.", "eV": {"r²SCAN+rVV10": 3.52, "rev-vdW-DF2": 3.14, "RPBE": 2.07}, "agreement": "The slab's 2 methods with dispersion agree on the sign, and span 0.38 eV, or 11% of r²SCAN+rVV10's value. RPBE, without dispersion, has the same sign as r²SCAN+rVV10."}], "notes": ["In the surface after the step the other adsorbed F atoms are in the lowest arrangement that was relaxed for this record, so the energies to the gas include their rearranging.", "In rev-vdW-DF2 the atoms' moments differ much from r²SCAN+rVV10's in the path's end.", "In RPBE the atoms' moments differ much from r²SCAN+rVV10's in the path's end."], "states": {"about": "All of these are r²SCAN+rVV10's, unless a key names another method. An atom's number is its place in the cell, and a bonded neighbour is any atom within about 1.3 times the sum of the covalent radii, which at a saddle can be a mere contact. Energies count from the surface before the step, with any arriving gas far away. Atoms' moments are Hirshfeld's. Where a molecule has no bound empty level, its LUMO is a state of its box. A d band's centre is taken from 10 eV below the Fermi level to 5 eV above. The dipole is the whole cell's, and is positive where its positive end is on top.", "in_order": [{"state": "the surface before the step", "is": "a minimum", "energy_eV": 0.0, "lengths_Å": {"Ni65–F69": 3.57, "Al59–F69": 1.92}, "bonded_neighbours_Å": {"Al59": "F74 1.73, F69 1.92, Ni38 2.48, Ni54 2.50, Ni56 2.51, Ni40 2.68, Ni51 2.68, Ni53 2.72, Al57 2.78, Al43 2.96, Al46 3.05", "Ni65": "F66 1.95, Ni49 2.26, Ni51 2.56, Al64 2.34, Al62 2.66", "F69": "Al57 1.85, Al59 1.92"}, "bader_charges_e": {"Al59": 2.11, "Ni65": -0.02, "F69": -0.93}, "moments_muB": {"cell": 0.94, "Al59": 0.0, "Ni65": 0.83, "F69": 0.0}, "work_function_eV": 5.31, "d_band_centres_from_the_fermi_level_eV": {"Ni65": -1.61}, "dipole_e_Å": -0.14}, {"state": "the path's start", "is": "no minimum, but the point from which DFT's free relaxation began, as the potential's search placed it", "energy_eV": -0.07, "lengths_Å": {"Ni65–F69": 2.26, "Al59–F69": 3.49}, "other_bonds_since_the_reactants": "Al58–Ni65, Al58–F74, Al59–F72 and Ni65–F67 formed, and Ni36–Al57, Ni37–Al58, Ni38–Al57, Ni50–Al58, Ni51–F67, Ni52–Al58, Ni53–F74 and Al58–Al60 parted"}, {"state": "the path's end", "is": "a minimum", "energy_eV": -0.22, "lengths_Å": {"Ni65–F69": 2.2, "Al59–F69": 3.42}, "bonded_neighbours_Å": {"Al59": "F74 1.85, F72 1.98, Ni54 2.48, Ni53 2.55, Ni51 2.56, Ni40 2.68, Ni56 2.71, Ni38 2.85, Al61 2.87, Al57 2.99, Al43 3.07, Al58 3.17", "Ni65": "F67 2.07, F66 2.17, F69 2.20, Al64 2.32, Al57 2.69, Al58 2.69, Al62 2.96, Ni51 2.44, Ni49 2.44", "F69": "Al57 1.72, Ni65 2.20"}, "bader_charges_e": {"Al59": 1.99, "Ni65": 0.1, "F69": -0.86}, "moments_muB": {"cell": 0.56, "Al59": 0.0, "Ni65": 0.77, "F69": 0.0}, "work_function_eV": 5.69, "dipole_e_Å": -0.34, "other_bonds_since_the_reactants": "Al58–Al59, Al58–Ni65, Al58–F74, Al59–F72 and Ni65–F67 formed, and Ni37–Al58, Ni38–Al57, Ni50–Al58, Ni51–F67, Ni52–Al58, Ni53–F74 and Al58–Al60 parted"}, {"state": "the surface after the step", "is": "a minimum", "bonded_neighbours_Å": {"Al59": "F73 1.89, F67 1.96, Ni56 2.49, Ni54 2.51, Ni51 2.52, Ni40 2.60, Ni53 2.63, Ni38 2.64, Al61 2.84, Al57 2.88, Al46 3.00"}, "bader_charges_e": {"Al59": 2.04}, "work_function_eV": 5.3, "dipole_e_Å": -0.14}, {"state": "the leaving gas", "is": "a molecule of NiF₂", "lengths_Å": {"Ni65–F69": 1.7}, "bonded_neighbours_Å": {"Ni65": "F69 1.70, F66 1.70", "F69": "Ni65 1.70"}, "bader_charges_e": {"Ni65": 1.26, "F69": -0.63}, "moments_muB": {"molecule": 2.0, "Ni65": 1.64, "F66": 0.18, "F69": 0.18}, "homo_lumo_gap_eV": {"r²SCAN+rVV10": 2.19}}]}, "structures": {"about": "Positions in Å of the reacting groups and the atoms that hold them, with the vacuum along +z. The minima and saddles are r²SCAN+rVV10's. The slab is periodic in its plane, so two bonded atoms may be printed a cell apart.", "the path's start": "Ni49 2.79 4.08 11.91; Ni51 5.47 4.18 11.90; Al57 4.22 6.02 13.06; Al58 6.84 2.94 13.75; Al59 7.20 5.91 12.56; Al62 1.54 2.32 13.15; Al64 4.24 2.07 12.03; Ni65 4.16 3.49 13.86; F66 2.36 2.58 14.64; F67 5.78 2.97 15.08; F69 4.46 5.57 14.68", "the path's end": "Ni49 2.81 4.10 11.84; Ni51 5.49 4.13 11.83; Al57 4.23 6.02 12.85; Al58 6.81 3.00 13.63; Al59 7.19 5.93 12.48; Al62 1.59 2.29 13.02; Al64 4.24 2.05 11.99; Ni65 4.17 3.51 13.79; F66 2.37 2.56 14.55; F67 5.76 2.97 14.99; F69 4.45 5.57 14.49"}, "notes_on_the_results": {"doubts": ["By the path's end, Ni65–F67 formed too. The equation doesn't show that, and the energies include it."]}, "run_times": ["search for an adatom's site with the learned potential PET-MAD and D3(BJ), 2 runs (75 atoms): 1,103 to 1,226 s each on 16 vCPUs (AMD EPYC).", "r²SCAN+rVV10 relaxation, with the learned potential PET-MAD choosing the steps, 15 runs (72 to 75 atoms): 111 to 2,204 s each on 16 vCPUs (AMD EPYC, Intel Xeon).", "r²SCAN+rVV10 single point, with a search for lower electronic states, 17 runs (72 to 75 atoms): 277 to 1,113 s each on 16 vCPUs (AMD EPYC, AMD EPYC 9755, Intel Xeon, Intel Xeon 6975P-C, Intel Xeon Platinum 8488C).", "r²SCAN+rVV10 relaxations of a molecule in the DFT code, from several shapes and spins (3 atoms): 1,882 s on 8 vCPUs (Intel Xeon).", "starts for a second search with the learned potential PET-MAD and D3(BJ), 2 runs (75 atoms): 231 to 320 s each on 8 vCPUs (AMD EPYC).", "searches for saddles and their ends with a learned potential, and not DFT, 2 runs (75 atoms): 30 to 70 s each on one shared H100.", "single points on a second search's paths with the learned potential PET-MAD and D3(BJ), 2 runs (75 atoms): 38 to 123 s each on 4 vCPUs (AMD EPYC).", "search for the step's paths with the learned potential PET-MAD and D3(BJ), 2 runs (75 atoms): 952 to 1,827 s each on 16 vCPUs (AMD EPYC, Intel Xeon).", "r²SCAN+rVV10 search for saddles and their ends in the DFT code, with the learned potential PET-MAD choosing the steps (75 atoms): 7,212 s on 16 vCPUs (AMD EPYC).", "relaxations with the learned potential PET-MAD and D3(BJ) (72 atoms): 574 s on 8 vCPUs (AMD EPYC).", "r²SCAN+rVV10 relaxation of a molecule in the DFT code, with the learned potential PET-MAD choosing the steps, 2 runs (3 atoms): 85 to 102 s each on 8 vCPUs (AMD EPYC).", "r²SCAN+rVV10 single point of a molecule in the DFT code, with a search for lower electronic states, 2 runs (3 atoms): 45 to 80 s each on 8 vCPUs (AMD EPYC).", "rev-vdW-DF2 single point of a molecule in the DFT code, with a search for lower electronic states (3 atoms): 52 s on 8 vCPUs (Intel Xeon).", "RPBE single point of a molecule in the DFT code, with a search for lower electronic states (3 atoms): 28 s on 8 vCPUs (Intel Xeon).", "rev-vdW-DF2 single point, with a search for lower electronic states, 2 runs (75 atoms): 425 to 430 s each on 16 vCPUs (Intel Xeon).", "RPBE single point, with a search for lower electronic states, 2 runs (75 atoms): 215 to 354 s each on 16 vCPUs (AMD EPYC 9755, Intel Xeon).", "rev-vdW-DF2 single points on 2 structures in the DFT code, with a search for lower electronic states (75 atoms): 757 s on 16 vCPUs (Intel Xeon).", "RPBE single points on 2 structures in the DFT code, with a search for lower electronic states (75 atoms): 539 s on 16 vCPUs (AMD EPYC).", "r²SCAN+rVV10 force constants by finite differences in the DFT code, 3 runs (72 to 75 atoms): 592 to 2,374 s each on 16 vCPUs (AMD EPYC, Intel Xeon).", "r²SCAN+rVV10 force constants by finite differences in the DFT code (3 atoms): 335 s on 8 vCPUs (Intel Xeon)."]}